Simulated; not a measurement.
{"formula": "K2CuFeCl6", "space_group": "Fm-3m", "property": "altermagnetism and spin splitting", "method": {"name": "r²SCAN+U (U = 2.5 eV on Fe)", "program": "dft", "known_error": "Its classing of a given order agreed with a second analysis for all 137 antiferromagnets in our tests, so it is as sure as the calculated order and structure."}, "notes": ["The remaining notes are on the crystal's structure and ground state.", "r²SCAN binds monovalent Cu in halides too weakly against divalent Cu and the metal, by 0.3 to 0.5 eV for each Cu atom in our tests against measurement. So it makes the real CuCl, CuBr and CuI unstable, and halides with less Cu too stable.", "In our tests on five chlorides and bromides, the gap in r²SCAN with a U was up to 1.5 eV too narrow.", "r²SCAN+U can choose the wrong magnetic order, or give one to a crystal that really has none."], "caution": "The crystal's structure or ground state is in some doubt; see the notes after the results.", "structure": {"cell": {"a": 9.775}, "sites": [["K", "8c", 0.25, 0.25, 0.25], ["Cu", "4a", 0, 0, 0], ["Fe", "4b", 0.5, 0.5, 0.5], ["Cl", "24e", 0.2525, 0, 0]], "relaxed_in": "r²SCAN+U (U = 2.5 eV on Fe)", "starting_structure": "a calculated one from the Open Quantum Materials Database"}, "values": {"is_altermagnet": false, "largest_spin_moment_within_a_sphere_μB": 3.9}, "ground_state": {"method": "r²SCAN+U", "program": "dft", "energy_above_hull_meV_per_atom": 45, "magnetic_order": "antiferromagnetic"}, "notes_on_the_results": {"notes": ["In the calculated order, spins are opposed in 2/3 of the Fe–Fe pairs at 6.91 Å and in none at 9.78 Å. The real crystal's pattern can be another.", "It isn't an altermagnet, since a translation takes one spin's atoms to the other's, which makes the two spins' bands the same at every k-point. None of the orders that were searched is one.", "The remaining notes are on the crystal's structure and ground state.", "Another structure of this formula, one from our own calculations in space group P4/mnc, lies 27 meV per atom below the crystal.", "In its magnetic order, a distortion strains the crystal by up to 1.5% and shifts atoms by up to 0.05 Å, which is averaged out in the structure that is given."]}}